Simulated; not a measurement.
{"formula": "Ni7Pt5", "space_group": "C2/m", "property": "relaxed structure and formation energy", "method": {"name": "r²SCAN", "program": "dft", "known_error": "On magnetic metals in our tests, it missed measured formation enthalpies by 0.08 eV per atom and volumes by 2% on average. Its competing phases and elements may have used any of our builds. Put on one zero, their energies agreed within 0.13 meV per atom in nine of ten, but about one magnetic run in fifty ended in another state."}, "notes": ["A learned potential took the relaxation's first steps, and DFT finished it. No distortion of lower symmetry was looked for, except any that an order of spins or orbitals brings, so the crystal may be unstable against one.", "The values with spin–orbit coupling rest on a further run, with no atom moved and the spins started along c. All the others leave it out.", "The hull is built from a list of measured and predicted phases of these elements, in the same method. Most of those were relaxed by a learned potential and then loosely by DFT, which in a few left the potential's cell as it was.", "In our tests the cohesive energies of 22 transition metals missed by 0.4 eV per atom on average, and a compound carries its elements' errors in proportion.", "The states at the Fermi level are averaged over about 0.1 eV.", "A label such as Ni1 counts that element's sites, in the structure's order.", "The formation energy is relative to ferromagnetic fcc Ni and fcc Pt.", "r²SCAN can give a metal moments that are too large, or that the real one lacks, and can choose the wrong order."], "values": {"formation_energy_eV_per_atom": -0.071, "energy_above_hull_meV_per_atom": 47, "cohesive_energy_eV_per_atom": 5.15, "band_gap_eV": 0.0, "states_at_fermi_level_per_eV_per_atom": 0.83, "unenhanced_sommerfeld_coefficient_mJ_per_K2_per_mol_of_atoms": 1.96, "density_g_per_cm3": 14.91, "volume_Å3_per_atom": 12.86, "magnetic_order": "ferromagnetic", "kind_of_order_is_decided_in_this_method": true, "net_moment_μB_per_formula_unit": 7.79, "formation_energy_with_spin_orbit_eV_per_atom": -0.066, "band_gap_with_spin_orbit_eV": 0.0, "states_at_fermi_level_with_spin_orbit_per_eV_per_atom": 0.89, "dimensions_of_bonding": 3, "is_polar": false, "nearest_neighbours_Å": {"Ni–Ni": 2.53, "Ni–Pt": 2.54}, "neighbours": {"Ni1": "6 Pt (4 at 2.54 and 2 at 2.65 Å) and 6 Ni (2 at 2.68 and 4 at 2.72 Å) [cuboctahedron]", "Ni2": "5 Ni (2 at 2.53, 1 at 2.67 and 2 at 2.68 Å) and 7 Pt at 2.58 to 2.78 Å [anticuboctahedron]", "Ni3": "5 Pt (1 at 2.55, 2 at 2.59 and 2 at 2.62 Å) and 7 Ni at 2.56 to 2.68 Å [cuboctahedron]", "Ni4": "8 Ni at 2.53 to 2.72 Å and 4 Pt (1 at 2.55, 1 at 2.57 and 2 at 2.60 Å) [anticuboctahedron]", "Pt1": "10 Ni (2 at 2.57, 4 at 2.58 and 4 at 2.62 Å) and 2 Pt at 2.68 Å [cuboctahedron]", "Pt2": "8 Ni at 2.55 to 2.68 Å and 4 Pt (2 at 2.68 and 2 at 2.76 Å) [anticuboctahedron]", "Pt3": "6 Ni at 2.54 to 2.78 Å and 6 Pt (2 at 2.68, 2 at 2.73 and 2 at 2.76 Å) [cuboctahedron]"}, "lowest_mixture_of_other_formulas": [{"formula": "NiPt", "space_group": "P4/mmm", "share_of_atoms": 0.667, "formation_energy_eV_per_atom": -0.132, "structure_is_from": "the Materials Project"}, {"formula": "Ni3Pt", "space_group": "Pm-3m", "share_of_atoms": 0.333, "formation_energy_eV_per_atom": -0.09, "structure_is_from": "the Materials Project"}], "energy_above_that_mixture_meV_per_atom": 47}, "structure": {"cell": {"a": 13.402, "b": 2.675, "c": 9.762, "beta": 118.13}, "sites": [["Ni", "2a", 0, 0, 0], ["Ni", "4i", 0.1316, 0, 0.7459], ["Ni", "4i", 0.1671, 0, 0.4983], ["Ni", "4i", 0.47, 0, 0.7409], ["Pt", "2d", 0, 0.5, 0.5], ["Pt", "4i", 0.1961, 0, 0.258], ["Pt", "4i", 0.3421, 0, 0.0099]], "relaxed_in": "r²SCAN", "before_relaxation": {"source": "a calculated one from the Alexandria database", "space_group": "C2/m", "cell": {"a": 13.552, "b": 2.688, "c": 9.839, "beta": 118.28}, "sites": [["Ni", "2a", 0, 0, 0], ["Ni", "4i", 0.1342, 0, 0.7467], ["Ni", "4i", 0.1663, 0, 0.4968], ["Ni", "4i", 0.4698, 0, 0.7429], ["Pt", "2d", 0, 0.5, 0.5], ["Pt", "4i", 0.1968, 0, 0.2584], ["Pt", "4i", 0.3415, 0, 0.0092]]}}, "notes_on_the_results": {"notes": ["Another structure of this formula, one from Alexandria in space group P2, lies 24 meV per atom below the crystal. That structure has a formation energy of −0.095 eV per atom and 12.9 Å³ per atom, and is listed with 12 atoms in its primitive cell. On its own mesh of k-points, that structure's gap is zero in r²SCAN."]}, "run_times": {"relaxation_and_ground_state": ["The learned potential PET-OMat, first guess at the structure, which DFT may not use (12 atoms): 8 s on 4 vCPUs (AMD EPYC).", "r²SCAN single point, 2 runs (12 atoms): 28 s (60 k-points, spin-polarised) and 34 s (216 k-points, light settings) on 4 vCPUs.", "r²SCAN single point, 53 runs (spin-polarised): from 10 s (12 atoms, 216 k-points, light settings) to 1.9 min (24 atoms, 120 k-points, light settings) on 16 vCPUs, summing to 26 min.", "r²SCAN relaxation, 3 runs (spin-polarised): from 21 s (12 atoms, 240 k-points, 5 steps) to 1.9 min (24 atoms, 120 k-points, 5 steps) on 16 vCPUs (AMD EPYC), summing to 3.0 min.", "r²SCAN single point with band energies, 2 runs (12 atoms, 576 k-points, bands at 212 k-points, spin-polarised): 51 to 71 s each on 16 vCPUs (AMD EPYC).", "r²SCAN single point with density of states (12 atoms, 135 k-points, 1,080-point k-mesh for the density of states, spin-polarised): 36 s on 16 vCPUs (AMD EPYC).", "r²SCAN+SOC single point with density of states (12 atoms, 135 k-points, 1,080-point k-mesh for the density of states): 1.8 min on 16 vCPUs (AMD EPYC).", "Together these used 8.9 vCPU-hours."]}}